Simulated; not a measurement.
{"formula": "NdNiAl", "space_group": "P-62m", "property": "plasma frequency and Fermi velocity", "method": {"name": "r²SCAN", "program": "Our DFT code and BoltzTraP2 26.3.1", "known_error": "In our tests on 28 metals, its plasma frequencies missed the measured ones by 13% in the median and were mostly too high, most of all in the magnets Fe and FeSn, at 1.7 and 2.6 times the measured."}, "notes": ["BoltzTraP2 interpolated the bands from 252 irreducible k-points. The sums over the Fermi surface are at 300 K, without spin–orbit coupling. The plasma frequency is Drude's, unscreened. All electrons are taken to have one mean free path λ, which isn't calculated. Correlations that make electrons heavier are left out.", "The remaining notes are on the crystal's structure and ground state.", "A real form can lie above another if it is made at high pressure or temperature. DFT can also misrank two forms, as r²SCAN puts rutile above anatase, and hcp Co above bcc.", "Nd is calculated as trivalent, with its 4f electrons held in the core, so their moment and levels are left out. Its PAW file is pslibrary's, regenerated with an added f projector that was set by agreement with VASP."], "caution": "The crystal's structure or ground state is in some doubt; see the notes after the results.", "values": {"plasma_frequency_eV": 3.07, "rms_fermi_velocity_1e5_m_per_s": 3.07, "resistivity_times_mean_free_path_1e-16_ohm_m2": 18.1, "lowest_plasma_frequency_eV": 2.45, "highest_plasma_frequency_eV": 4.03, "resistivity_times_mean_free_path_along_best_axis_1e-16_ohm_m2": 10.8, "resistivity_times_mean_free_path_along_worst_axis_1e-16_ohm_m2": 27.2}, "structure": {"cell": {"a": 7.017, "c": 4.065}, "sites": [["Nd", "3f", 0.4202, 0, 0], ["Ni", "1a", 0, 0, 0], ["Ni", "2d", "1/3", "2/3", 0.5], ["Al", "3g", 0.7745, 0, 0.5]], "relaxed_in": "r²SCAN", "starting_structure": "a calculated one from the Materials Project"}, "ground_state": {"method": "r²SCAN", "program": "our DFT code", "energy_above_hull_meV_per_atom": 7, "magnetic_order_without_4f_moments": "none"}, "notes_on_the_results": {"notes": ["The plasma frequency is 2.45 eV in the ab plane and 4.03 along c, with a root mean square of 3.07. On their own k-mesh, these sums have 0.74 states per eV and atom at the Fermi level.", "The resistivity times λ is 27.2 × 10⁻¹⁶ Ω m² in the ab plane and 10.8 along c, with a harmonic mean of 18.1.", "The remaining notes are on the crystal's structure and ground state.", "The crystal lies 7 meV per atom above another structure of this formula, one built by analogy with a form of LaNiAl, in space group Pnma."]}, "run_times": {"this_property": ["Our DFT code, r²SCAN single point with band energies (9 atoms, 360 k-points, bands at 56 k-points): 21 s on 4 vCPUs (AMD EPYC).", "Our DFT code, r²SCAN single point with band energies, 4 runs (9 atoms, 360 k-points): from 13 s (bands at 126 k-points) to 24 s (bands at 252 k-points) on 16 vCPUs, summing to 71 s.", "BoltzTraP2, band interpolation and Boltzmann transport, 3 runs (9 atoms, 7 bands): from 3 s (56 irreducible k-points) to 4 s (252 irreducible k-points) on 4 vCPUs (AMD EPYC), summing to 10 s.", "Together these used 21 vCPU-minutes."]}}